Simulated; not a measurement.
{"formula": "RuPd4Pt15", "space_group": "P4/mmm", "property": "orbital make-up of the electronic states", "method": {"name": "r²SCAN, with Löwdin's projections of the states", "program": "our DFT code", "known_error": "In our tests on 61 crystals, our DFT code and VASP agreed within 0.05 eV on a centre and 1 point on a share nine times in ten, but another choice of orbitals often changes a share by 10 to 60% of itself, and typically moves a centre by 0.1 eV, or by 0.3 for an early metal's d and 0.7 for a metal's p."}, "notes": ["Our DFT code projects the states on free atoms' orbitals, made orthogonal by Löwdin's method, and our own script averages over energy, so counts and shares are approximate.", "A shell's centre is the mean energy of the middle 80% of its filled states, over all its element's atoms, and its marks are the means around their 10% and 90% points. Its count includes its share of the bonds, so a formally empty shell has one too.", "Energies are from the Fermi level, and states are counted down to −12 eV. A shell may have gaps between its marks, so its centre is a mean and needn't be a level. Weight in a distant band can pull a mark far out, and the centre too.", "Densities of states are of both spins, and are converged to about 5%, except beside narrow peaks and in dips. Those at the Fermi level are averaged over about 0.1 eV, so beside a steep edge they take in its tail.", "The rest of the states lies in shells that aren't named, such as most elements' outer s, or in no orbital, as between the atoms. Most metals' empty p shells aren't projected on, so their neighbours' counts and shares take in part of that weight.", "These states are calculated without spin–orbit coupling, which would split Pt 5d.", "The remaining notes are on the crystal's structure and ground state.", "The magnetic orders were compared without spin–orbit coupling, which is strong on Ru, and can change which is lowest.", "r²SCAN can give a metal moments that are too large, or that the real one lacks, and can choose the wrong order."], "values": {"filled_shells": {"Ru 4d": {"electrons_per_atom": 7.0, "centre_eV": -3.21, "lower_mark_eV": -6.3, "upper_mark_eV": -0.6}, "Pd 4d": {"electrons_per_atom": 9.2, "centre_eV": -2.84, "lower_mark_eV": -5.6, "upper_mark_eV": -0.5}, "Pt 5d": {"electrons_per_atom": 8.9, "centre_eV": -3.39, "lower_mark_eV": -6.0, "upper_mark_eV": -0.7}}, "states_at_the_fermi_level_per_eV_per_atom": 1.63, "mean_states_per_eV_per_atom_in_ranges_from_the_fermi_level": {"−1.5 to 0 eV": 1.34, "−0.3 to 0 eV": 1.7, "0 to 0.3 eV": 1.27, "0 to 1.5 eV": 0.61}, "shares_at_the_fermi_level_percent": {"Pt 5d": 71, "Pd 4d": 20, "Ru 4d": 4, "the rest": 4}, "states_at_the_fermi_level_per_eV_per_atom_of_its_element": {"Ru 4d": 1.36, "Pd 4d": 1.66, "Pt 5d": 1.55}}, "structure": {"cell": {"a": 3.925, "c": 19.652}, "sites": [["Ru", "1a", 0, 0, 0], ["Pd", "2g", 0, 0, 0.1986], ["Pd", "2g", 0, 0, 0.3999], ["Pt", "1c", 0.5, 0.5, 0], ["Pt", "2e", 0, 0.5, 0.5], ["Pt", "2h", 0.5, 0.5, 0.1995], ["Pt", "2h", 0.5, 0.5, 0.3998], ["Pt", "4i", 0, 0.5, 0.098], ["Pt", "4i", 0, 0.5, 0.2997]], "relaxed_in": "r²SCAN", "starting_structure": "a calculated one from the Alexandria database"}, "ground_state": {"method": "r²SCAN", "program": "our DFT code", "energy_above_hull_meV_per_atom": 4, "magnetic_order": "antiferromagnetic"}, "notes_on_the_results": {"notes": ["Within 1.5 eV of the Fermi level the density of states, per eV and atom and averaged over about 0.1 eV, is highest (1.74) at −0.10 eV. Within 1.5 eV of the Fermi level it is lowest (0.23) at +1.30 eV."]}, "run_times": {"this_property": ["Our DFT code, r²SCAN single point with density of states (40 atoms, 225 k-points, 1,377-point k-mesh for the density of states, spin-polarised): 37 min on 16 vCPUs (Intel Xeon)."]}}